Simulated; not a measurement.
{"formula": "Rb2CrO4", "space_group": "Pnma", "property": "lattice thermal conductivity", "of": {"temperature_K": 600}, "method": {"name": "the phonons' Boltzmann equation with three-phonon, four-phonon and isotope scattering, and wave-like tunnelling between branches, on forces from r²SCAN", "program": "The DFT code, phono3py 4.13 and FourPhonon 1.3, with our own scripts for the force constants", "known_error": "In our tests near 300 K, some in PBEsol, crystals that were too anharmonic for this method or had imaginary modes came out at 0.3 to 4 times the measured value."}, "notes": ["An element's sites are numbered in the order in which the structure lists them.", "Wavevectors q are in the reciprocal axes of the conventional cell.", "The remaining notes are on the crystal's structure and ground state.", "In a chromate or an alkali metal's vanadate, the gap in r²SCAN can be too wide, as four were by 15 to 23% in our tests."], "caution": "Some of these results are doubtful; see the notes after them.", "values": {"conductivity_W_per_m_K": null}, "structure": {"cell": {"a": 8.007, "b": 6.042, "c": 10.714}, "sites": [["Rb", "4c", 0.0161, 0.25, 0.1964], ["Rb", "4c", 0.3327, 0.25, 0.9106], ["Cr", "4c", 0.2666, 0.25, 0.5786], ["O", "4c", 0.2053, 0.25, 0.4319], ["O", "4c", 0.471, 0.25, 0.5863], ["O", "8d", 0.1928, 0.0279, 0.6476]], "relaxed_in": "r²SCAN", "starting_structure": "a measured one from the Crystallography Open Database"}, "ground_state": {"method": "r²SCAN", "program": "dft", "energy_above_hull_meV_per_atom": 0, "magnetic_order": "none"}, "notes_on_the_results": {"notes": ["The conductivity isn't settled, since the calculation gives its phonons a mean width of 47.5% of their frequencies, counting none as over 100%, which is too wide for the method, whose limit is 8%. That width may be the method's error, since the crystal has stiff bonds, with phonons up to 972 cm⁻¹, and where such bonds swing, as in a molecular ion, this method can overstate four-phonon scattering. Without four-phonon scattering, whose calculated rates are unsure once they are so high, the mean width would be 6.9%. The fitted force constants give no imaginary phonon.", "The solution itself came to 0.53 W/(m K), as a mean over directions. That and the figures below may be far off, and count as no values. In our tests, crystals that were too anharmonic mostly came out at 0.4 to 0.9 times their measured conductivities, but CuI at 4 times. The force constants were fitted to the forces in 50 randomly displaced supercells, with Born charges found by perturbation theory with r²SCAN.", "By direction, the solution came to 0.55 W/(m K) along a, 0.54 along b and 0.51 along c.", "The heat capacity is 2.06 MJ/(m³ K). In displacements as large as classical thermal motion's, the cubic forces are 23% of the harmonic ones. The strongest bonds set that figure, which says little of a loosely held atom. Over all the modes, most of which carry little heat, the phonons' widths are on average 47.5% of their frequencies, and would be 6.9% without four-phonon scattering. Four-phonon collisions make 55% of the scattering of those that carry the heat.", "Half of the heat is carried by phonons below 31 cm⁻¹, and nine tenths below 95, in a spectrum that reaches 972 and whose widest gap runs from 413 to 903. Half is carried by free paths of over 1.2 nm, in modes that hold 0.49% of the heat capacity. Half is carried by phonons that are faster than 1.8 km/s, and half by those that live longer than 0.68 ps. These medians follow whichever modes still carry the heat, so more scattering can raise them.", "By frequency, in steps of 20 cm⁻¹ from zero, the shares of the heat are 22, 43, 17, 5, 3, 1, 1, 2 and 0%, with 5% above 180. By branch, counted from the lowest at each wavevector, the first 6 carry 22, 33, 17, 3, 3 and 2%, and the other 78 together 21%.", "These are the 8 modes with the largest shares of the heat on this mesh of 175 wavevectors, each with its number of equivalent wavevectors, its frequency, speed and lifetime, and their joint share: branch 2 at q = (1/5, 0, 0), ×2, 18 cm⁻¹, 2.0 km/s, 5.6 ps, 7.0%; branch 3 at q = (1/5, 0, 0), ×2, 32 cm⁻¹, 3.7 km/s, 1.5 ps, 6.1%; branch 2 at q = (1/5, 0, 1/5), ×4, 22 cm⁻¹, 2.0 km/s, 2.5 ps, 4.5%; branch 3 at q = (0, 0, 1/5), ×2, 22 cm⁻¹, 3.4 km/s, 1.9 ps, 4.4%; branch 2 at q = (0, 0, 1/5), ×2, 13 cm⁻¹, 2.0 km/s, 4.9 ps, 3.9%; branch 1 at q = (1/5, 0, 0), ×2, 16 cm⁻¹, 1.9 km/s, 3.1 ps, 3.2%; branch 2 at q = (1/5, 1/7, 1/5), ×8, 26 cm⁻¹, 1.9 km/s, 0.94 ps, 2.6%; branch 2 at q = (0, 1/7, 1/5), ×4, 20 cm⁻¹, 1.9 km/s, 1.6 ps, 2.6%. The modes nearest Γ also stand for the longer waves that the mesh misses, so their shares, and those of the lowest frequencies, depend on the mesh. The four-phonon rates are sampled at random, so the lifetime and share of a mode that is scattered mostly that way can be far off.", "It would be 37% higher without four-phonon scattering, the same with one isotope of each element, and the same by relaxation times. Tunnelling between modes gives 88% of it, or 0.47 W/(m K), which is left out of the shares of the heat above. Our own correction for the longest sound waves, which phono3py's mesh samples poorly, gives 2% of the conductivity. In grains of 100 nm, whose walls scatter every phonon, it is 0.53 W/(m K), or 100% as much. That includes 0.47 W/(m K) of tunnelling, which was calculated again with the walls' scattering added to the modes' widths. Of the heat in those grains, tunnelling aside, half is carried below 31 cm⁻¹ and nine tenths below 98, and the lowest three branches carry 71%. With tunnelling, the conductivity within such a grain is 0.55 W/(m K) along a, 0.54 along b and 0.51 along c. Tunnelling isn't calculated again for the mean values without four-phonon scattering and with one isotope of each element, but is held at 0.47 W/(m K).", "By the fitted force constants, the lowest optical mode at Γ is 36 cm⁻¹, with 60% of its kinetic energy on Rb (35% on Rb2 and 25% on Rb1) and 32% on O (20% on O3); and the lowest mode of the waves that double the cell, at q = (0, 0, 1/2), is 24 cm⁻¹, moving the atoms mostly along b, with 56% of its kinetic energy on Rb (29% on Rb2 and 27% on Rb1), 26% on O (13% on O3) and 18% on Cr. Under 40 cm⁻¹ the fit can be off by tens of cm⁻¹, and can hide a weak instability. A mode can be low because its atoms are heavy, so these shares needn't show which atom is held most loosely.", "At 600 K its phonons are strongly damped. Heat then also shifts their frequencies, which is left out, and can change the value by a third or more. The widths and the four-phonon share may be too high, and the conductivity too low, since the crystal has stiff bonds, with phonons up to 972 cm⁻¹, and where such bonds swing, as in a molecular ion, this method can overstate four-phonon scattering.", "A separate calculation of its harmonic spectrum, by frozen waves, found no imaginary mode at its own wavevectors."]}, "run_times": {"this_property": ["Drawing of randomly displaced supercells: 2 s on 4 vCPUs (AMD EPYC).", "r²SCAN single point, 54 runs: from 8 s (84 atoms, 2 k-points) to 49 s (140 atoms, 6 k-points) on 16 vCPUs, summing to 18 min.", "r²SCAN DFPT permittivity and Born charges with their ground state (28 atoms, 24 k-points, further k-points of its own for the field's response): 29 s on 16 vCPUs (AMD EPYC).", "phono3py and FourPhonon, phonon Boltzmann transport with three-phonon scattering and randomly sampled four-phonon processes, after a fit of force constants to given forces (28 atoms, 175 three-phonon q-points): 4.7 min on 16 vCPUs (AMD EPYC).", "Together these used 6.1 vCPU-hours."]}}